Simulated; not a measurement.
{"formula": "Ba6SrCa5", "space_group": "C2/m", "property": "electric field gradients and quadrupole couplings", "method": {"name": "r²SCAN", "program": "dft", "known_error": "In our tests on 74 crystals, none a known magnet or with a U, 83 quadrupole couplings lay typically 10% from the measured ones, but small ones can be far off, and in four salts with nearly degenerate d orbitals Fe's Mössbauer splittings were mostly 1.6 to 3 times too large."}, "notes": ["The gradients are those of the magnetic state, whose order, uneven filling of the orbitals or slight distortion can give a site a gradient or an asymmetry that the structure's symmetry forbids."], "caution": "Some of these results are doubtful; see the notes after them.", "values": {"sites": null}, "structure": {"cell": {"a": 7.442, "b": 12.865, "c": 14.143, "beta": 100}, "sites": [["Ba", "4i", 0.2525, 0, 0.746], ["Ba", "8j", 0.2475, 0.3321, 0.745], ["Sr", "2a", 0, 0, 0], ["Ca", "2d", 0, 0.5, 0.5], ["Ca", "4g", 0, 0.3333, 0], ["Ca", "4h", 0, 0.1664, 0.5]], "relaxed_in": "r²SCAN", "starting_structure": "a calculated one from the Alexandria database"}, "ground_state": {"method": "r²SCAN", "program": "dft", "energy_above_hull_meV_per_atom": 48, "magnetic_order": "antiferromagnetic"}, "notes_on_the_results": {"notes": ["The gradients are for atoms at rest. Vzz is the tensor's principal value of largest size, in 10²¹ V/m², and η its asymmetry. C_Q is the size of eQVzz/h, for ¹³⁷Ba, which has spin 3/2 and Q = +236 mb (Stone, IAEA, INDC(NDS)-0833, 2021). A site's number counts its element's sites in the structure's order. None is given as a value, since a gradient at Ba didn't settle.", "The gradient at Ba1 didn't settle, since its Vzz of about −2.81 changes by 3.38 on a coarser mesh of k-points.", "The gradient at Ba2 didn't settle, since its Vzz of about −2.83 changes by 3.31 on a coarser mesh of k-points.", "Vzz at other sites: Sr −1.05, Ca1 −0.63, Ca2 −1.02, Ca3 −0.65. Vzz at Sr and Ca is unsure, since it changes much with the k-points.", "At another element's site that isn't called unsure, a coarser mesh of k-points may change the gradient by up to a quarter, or by 0.04 × 10²¹ V/m² where it is small.", "The remaining notes are on the crystal's structure and ground state.", "Another structure of this formula, one from Alexandria in space group Cmmm, lies 25 meV per atom below the crystal.", "DFT often gives a metal weak moments that the real one lacks, so this one's may not be real."]}, "run_times": {"this_property": ["r²SCAN single point with electric field gradients (24 atoms, 168 k-points, spin-polarised): 30 min on 32 vCPUs (AMD EPYC).", "r²SCAN single point with electric field gradients (24 atoms, 80 k-points, spin-polarised): 5.8 min on 16 vCPUs (AMD EPYC).", "Together these used 18 vCPU-hours."]}}